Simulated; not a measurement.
{"material": "amorphous Ge₁₇As₇Se₇₆", "family": "infrared chalcogenide glasses", "design": {"base": "Se", "second": "As", "second_percent": 7, "third": "Ge", "third_percent": 17, "fourth": null, "fourth_percent": 0}, "nominal_atomic_percent": {"As": 7.0, "Ge": 17.0, "Se": 76.0}, "method": "One cell of this glass, which learned potentials quenched from the melt and DFT then relaxed. One cell's values scatter about the glass's. The melts were cooled under a load, which was chosen to bring six trial glasses near their measured densities. So fast a quench leaves more disorder than a real glass has, and the composition may really crystallise or unmix. VASP then calculated the cells in r²SCAN+rVV10 at one k-point, without spin. A cell counts as relaxed if no force is over 0.15 eV/Å. A learned potential proposes how the ions follow a strain or a field, and directions in which it slides are pinned. That can leave one cell's modulus a fifth too high. The moduli are Voigt's averages, an upper bound. Neighbours are counted within 0.4 Å of the sum of their covalent radii but not across four-membered rings, and their means are over the atoms. The mean bond length averages each kind of bond's median. The formation energy is from the elements' crystals and molecules, whose runs had their own cutoff and k-meshes, with no correction. The electrons' responses are plain r²SCAN's. The spectrum is of independent electrons on a finer mesh, with the empty bands raised by HSE06's shift. Tauc's line is fitted where α is 100,000 to 400,000 per cm. The index is at 1550 nm, from that spectrum alone. The index leaves out the defects' absorption, below the Tauc gap or under 0.25 eV in r²SCAN. A nearly gapless cell's index can be a fifth from the others'.", "check_against_measurements": {"summary": "Against measurements on chalcogenide films and glasses, this method's mean error, and its root-mean-square error in a change, were: density 3% low and 4% (32 cases, and 1 with no value); Young's modulus 14% low and 20% (32 cases); index 7% high and 11% (18 cases); dielectric constant κ 4% high and 24% (8 cases, and 2 with no value); Tauc gap 22% low and 29% (27 cases). Over amorphous materials of all sorts, they were 1% high and 2% for 50 bond lengths, and 1% high and 13% for 53 coordination numbers. Between like materials the Tauc gap did no better than predicting no change. There were too few cases to judge dielectric constant κ. No formation energy or thermal conductivity was compared.", "properties": {"density": {"bar": "met", "least_change_taken_as_resolved": "10%"}, "Young's modulus": {"bar": "missed, with an error in a change of 20%, against a bar of 13% and 44% for predicting no change", "least_change_taken_as_resolved": "22%"}, "refractive index": {"bar": "missed, with an error in a change of 11%, against a bar of 3.5% and 22% for predicting no change", "least_change_taken_as_resolved": "13%"}, "mean bond length": {"bar": "missed, with an error in a change of 2.7% among films, against a bar of 2% and 22% for predicting no change", "least_change_taken_as_resolved": "4%"}, "mean coordination number": {"bar": "missed, with an error in a change of 13% (15% among films), against a bar of 10% and 69% for predicting no change", "least_change_taken_as_resolved": "17%"}}, "failed": {"Tauc gap, between like materials": "an error in a change of 29%, against a bar of 9% and 24% for predicting no change"}}, "atoms_in_the_cell": {"As": 6, "Ge": 17, "Se": 74}, "density_g_per_cm3": 4.156, "youngs_modulus_gpa": 9.712, "mean_coordination": 2.412, "mean_bond_length_angstrom": 2.382, "formation_energy_ev_per_atom": -0.093, "static_dielectric_constant": 7.624, "refractive_index": 2.481, "tauc_gap_ev": 1.701, "bulk_modulus_gpa": 9.659, "shear_modulus_gpa": 3.644, "electronic_dielectric_constant": 6.033, "hse06_gap_between_levels_at_gamma_ev": 2.152, "failures": [], "structure_from_the_learned_potential": {"cubic_cell_side_angstrom": 14.51, "positions_angstrom": {"As": [[6.053, 2.789, 12.714], [4.808, 6.929, 1.318], [12.222, 8.13, 8.588], [6.526, 2.175, 1.931], [13.971, 8.505, 3.799], [11.066, 0.774, 6.599]], "Ge": [[0.536, 11.993, 3.622], [11.836, 2.988, 4.239], [5.389, 9.109, 9.47], [9.141, 13.441, 8.018], [9.671, 3.383, 1.626], [13.542, 2.421, 12.227], [1.217, 0.289, 7.633], [1.446, 7.402, 14.483], [13.038, 13.231, 12.495], [6.79, 9.744, 12.503], [4.846, 14.5, 13.913], [13.41, 10.301, 10.549], [12.617, 5.724, 6.269], [13.858, 5.343, 13.057], [3.361, 12.343, 1.745], [8.221, 6.349, 0.416], [4.238, 8.084, 6.476]], "Se": [[12.603, 6.785, 0.034], [3.431, 4.954, 1.228], [3.045, 8.164, 4.448], [1.568, 10.789, 1.871], [6.471, 7.209, 6.248], [11.898, 0.812, 12.651], [7.791, 9.069, 9.569], [14.171, 1.669, 8.817], [9.845, 1.996, 9.743], [4.557, 11.234, 3.524], [9.775, 3.753, 5.255], [4.853, 6.766, 9.556], [11.026, 10.888, 0.018], [7.4, 11.851, 7.86], [12.794, 12.38, 0.227], [2.584, 0.023, 2.377], [13.074, 10.788, 4.136], [0.832, 1.666, 10.887], [0.789, 13.144, 11.701], [2.716, 3.552, 6.914], [5.059, 3.55, 7.044], [8.647, 8.687, 0.808], [2.783, 13.742, 9.07], [2.229, 1.495, 5.851], [4.343, 10.167, 7.632], [12.557, 4.393, 11.328], [13.753, 3.888, 5.303], [6.176, 12.603, 4.498], [6.076, 5.979, 13.994], [0.002, 12.972, 6.76], [0.844, 10.77, 11.857], [13.976, 8.712, 0.097], [8.567, 5.315, 2.502], [13.68, 10.009, 8.213], [12.381, 8.213, 11.004], [9.799, 5.458, 13.366], [8.755, 1.516, 2.712], [9.462, 14.278, 10.274], [0.028, 3.339, 14.163], [6.179, 13.207, 9.396], [3.053, 6.715, 8.03], [3.503, 8.53, 0.04], [4.832, 0.15, 8.225], [7.689, 2.686, 9.084], [8.622, 0.702, 6.533], [5.778, 4.167, 4.918], [10.555, 4.927, 7.143], [9.284, 3.215, 13.792], [4.725, 10.263, 11.426], [8.536, 11.304, 11.9], [7.461, 7.677, 11.474], [4.08, 12.24, 13.977], [13.784, 6.304, 8.212], [11.99, 7.569, 4.867], [5.927, 14.398, 1.516], [7.344, 8.164, 4.299], [11.994, 3.53, 1.957], [1.894, 12.125, 5.578], [9.166, 12.245, 13.943], [3.085, 1.638, 13.916], [11.232, 12.905, 7.031], [0.264, 14.189, 2.694], [8.159, 11.717, 3.633], [5.254, 2.044, 3.939], [1.309, 6.414, 12.343], [1.365, 5.892, 1.824], [6.937, 4.049, 10.838], [0.957, 7.991, 5.619], [11.849, 12.054, 10.842], [8.779, 9.933, 4.995], [3.774, 2.87, 12.021], [11.785, 0.628, 4.316], [6.402, 0.422, 12.192], [6.579, 9.692, 0.374]]}}, "structure_relaxed_by_dft": {"cubic_cell_side_angstrom": 14.436, "positions_angstrom": {"As": [[6.041, 2.852, 12.499], [4.663, 6.934, 1.292], [12.354, 7.974, 8.552], [6.407, 2.187, 1.909], [14.004, 8.442, 3.805], [10.878, 0.632, 6.374]], "Ge": [[0.553, 11.965, 3.631], [11.766, 2.894, 4.206], [5.447, 9.047, 9.465], [8.984, 13.235, 7.876], [9.507, 3.343, 1.687], [13.274, 2.417, 12.179], [1.231, 0.306, 7.679], [1.328, 7.407, 14.368], [12.963, 13.165, 12.423], [6.819, 9.748, 12.508], [4.853, 0.009, 13.71], [13.473, 10.262, 10.522], [12.721, 5.564, 6.233], [13.642, 5.364, 12.957], [3.36, 12.387, 1.699], [8.073, 6.322, 0.502], [4.264, 7.975, 6.528]], "Se": [[12.452, 6.814, 0.063], [3.282, 4.969, 1.151], [3.17, 8.028, 4.43], [1.625, 10.755, 1.901], [6.518, 7.151, 6.318], [11.701, 0.746, 12.643], [7.853, 9.164, 9.546], [14.014, 1.664, 8.772], [9.96, 1.856, 9.428], [4.564, 11.323, 3.5], [9.781, 3.628, 5.371], [5.066, 6.664, 9.492], [10.904, 10.855, 14.392], [7.206, 11.669, 7.723], [12.717, 12.283, 0.218], [2.509, 0.104, 2.325], [13.065, 10.704, 4.226], [0.693, 1.738, 10.869], [0.808, 13.179, 11.681], [2.703, 3.514, 7.007], [5.059, 3.49, 7.053], [8.539, 8.634, 0.987], [2.849, 13.994, 9.255], [2.231, 1.484, 5.878], [4.311, 10.083, 7.657], [12.266, 4.382, 11.28], [13.746, 3.668, 5.251], [6.241, 12.699, 4.391], [5.97, 6.009, 13.911], [0.053, 12.874, 6.845], [0.933, 10.79, 11.874], [13.807, 8.755, 14.435], [8.284, 5.206, 2.572], [13.787, 9.866, 8.195], [12.421, 8.158, 10.957], [9.712, 5.434, 13.429], [8.601, 1.453, 2.751], [9.341, 14.154, 10.106], [14.31, 3.357, 14.082], [6.094, 13.001, 9.352], [3.108, 6.663, 8.165], [3.397, 8.512, 14.37], [4.902, 0.223, 8.232], [7.838, 2.733, 8.898], [8.422, 0.532, 6.351], [5.686, 4.19, 4.926], [10.67, 4.84, 7.184], [9.128, 3.185, 13.78], [4.723, 10.136, 11.434], [8.379, 11.482, 11.895], [7.735, 7.777, 11.487], [4.059, 12.184, 13.832], [13.92, 6.117, 8.177], [12.056, 7.44, 4.879], [5.779, 14.338, 1.467], [7.197, 8.148, 4.311], [11.815, 3.67, 1.993], [1.931, 12.107, 5.576], [9.057, 12.302, 13.967], [3.152, 1.724, 13.576], [11.076, 12.691, 6.884], [0.197, 14.151, 2.709], [8.179, 11.66, 3.58], [5.064, 2.12, 3.873], [1.224, 6.356, 12.249], [1.235, 5.908, 1.8], [7.294, 4.022, 10.784], [1.079, 7.763, 5.565], [11.867, 11.98, 10.703], [8.673, 9.909, 5.03], [3.837, 2.773, 11.575], [11.589, 0.53, 4.066], [6.571, 0.47, 12.146], [6.524, 9.701, 0.451]]}}, "run_times": ["melt and quench on a learned NEP in LAMMPS, and an anneal on PET-MAD-S 1.6, 6 runs (97 to 102 atoms): 922 to 1,156 s each on 4 vCPUs (AMD EPYC).", "r²SCAN+rVV10 relaxation in VASP, 6 runs (97 to 102 atoms): 241 to 1,793 s each on 16 vCPUs (AMD EPYC, Intel Xeon).", "r²SCAN response to a field in VASP, 4 runs (97 to 102 atoms): 1,547 to 3,221 s each on 16 vCPUs (AMD EPYC).", "r²SCAN+rVV10 force constants in VASP, 4 runs (97 to 102 atoms): 674 to 777 s each on 16 vCPUs (AMD EPYC).", "r²SCAN+rVV10 elastic constants in VASP, 6 runs (97 to 102 atoms): 1,006 to 2,025 s each on 16 vCPUs (AMD EPYC).", "HSE06 levels in VASP, 4 runs (97 to 102 atoms): 200 to 320 s each on 16 vCPUs (AMD EPYC).", "r²SCAN optical spectrum in VASP, 4 runs (97 to 102 atoms): 684 to 1,839 s each on 16 vCPUs (AMD EPYC)."]}